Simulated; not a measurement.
{"formula": "C14H18Cl3NO2S", "space_group": "P2_1", "property": "Bader charges", "method": {"name": "r²SCAN+rVV10, with Bader's analysis of the density", "program": "our DFT code", "known_error": "In our tests on over 100 crystals, our DFT code's and VASP's mean charges of an element differed by 0.01 e in the median, and by about 0.3 e at most, in perchlorates, where our DFT code's match a calculation with all the electrons."}, "notes": ["Sites are numbered by element in the order of the structure's list, and are given only where an element's atoms differ by 0.05 e or more.", "A Bader charge is not an oxidation state: in a salt it's usually smaller, and in an alloy it also counts how the atoms share the space.", "Our own script averages the atoms' charges, and gives any maximum of the density on a bond between two like atoms of a non-metal or metalloid to those atoms.", "The remaining notes are on the crystal's structure and ground state.", "In a crystal of molecules, the gap in r²SCAN+rVV10 was typically 35 to 45% narrower than by G₀W₀ in our tests."], "values": {"mean_charges_e": {"C": 0.17, "H": 0.05, "O": -1.2, "N": -1.37, "S": 0.92, "Cl": -0.19}, "charges_of_unlike_sites_e": {"C1": 2.03, "C2": -0.04, "C3": -0.04, "C4": -0.19, "C5": -0.05, "C6": -0.03, "C7": -0.02, "C8": -0.02, "C9": -0.04, "C10": -0.03, "C11": -0.04, "C12": 0.56, "C13": -0.02, "C14": 0.38, "H1": 0.08, "H2": 0.06, "H3": 0.14, "H4": 0.04, "H5": 0.06, "H6": 0.09, "H7": 0.07, "H8": 0.04, "H9": 0.03, "H10": 0.03, "H11": 0.07, "H12": 0.09, "H13": 0.06, "H14": 0.03, "H15": 0.01, "H16": 0.02, "H17": 0.01, "H18": 0.04, "O1": -1.26, "O2": -1.13, "Cl1": -0.19, "Cl2": -0.21, "Cl3": -0.15}, "mean_basin_volumes_Å3": {"C": 9.2, "H": 6.7, "O": 15.6, "N": 15.8, "S": 16.6, "Cl": 28.3}}, "structure": {"cell": {"a": 10.569, "b": 5.953, "c": 13.481, "beta": 105.88}, "sites": [["C", "2a", 0.0755, 0, 0.1938], ["C", "2a", 0.1216, 0.5061, 0.4408], ["C", "2a", 0.1257, 0.5972, 0.5366], ["C", "2a", 0.1636, 0.4296, 0.0726], ["C", "2a", 0.1741, 0.6242, 0.3725], ["C", "2a", 0.1842, 0.8056, 0.5644], ["C", "2a", 0.2241, 0.3442, 0.7839], ["C", "2a", 0.232, 0.0657, 0.9245], ["C", "2a", 0.2312, 0.8347, 0.3996], ["C", "2a", 0.2364, 0.9247, 0.4961], ["C", "2a", 0.254, 0.3089, 0.9001], ["C", "2a", 0.2779, 0.9701, 0.3217], ["C", "2a", 0.3915, 0.3917, 0.9556], ["C", "2a", 0.4221, 0.9278, 0.3222], ["H", "2a", 0.0763, 0.3444, 0.4176], ["H", "2a", 0.0811, 0.5079, 0.5885], ["H", "2a", 0.0952, 0.5353, 0.0992], ["H", "2a", 0.1253, 0.2853, 0.7445], ["H", "2a", 0.1303, 0.0147, 0.8902], ["H", "2a", 0.1434, 0.2518, 0.0782], ["H", "2a", 0.167, 0.5541, 0.297], ["H", "2a", 0.1862, 0.8783, 0.6387], ["H", "2a", 0.2322, 0.5204, 0.7643], ["H", "2a", 0.2583, 0.0307, 1.0071], ["H", "2a", 0.2638, 0.473, 0.1152], ["H", "2a", 0.2715, 0.1497, 0.3375], ["H", "2a", 0.2794, 0.0894, 0.5171], ["H", "2a", 0.2949, 0.2482, 0.7552], ["H", "2a", 0.2941, 0.9606, 0.8903], ["H", "2a", 0.4023, 0.5709, 0.9427], ["H", "2a", 0.4158, 0.3607, 0.0385], ["H", "2a", 0.463, 0.3031, 0.9248], ["O", "2a", 0.0417, 0.1437, 0.2463], ["O", "2a", 0.203, 0.9183, 0.2198], ["N", "2a", 0.0085, 0.8958, 0.1062], ["S", "2a", 0.1385, 0.5018, 0.9407], ["Cl", "2a", 0.4492, 0.6422, 0.2924], ["Cl", "2a", 0.4603, 0.1045, 0.2258], ["Cl", "2a", 0.4714, 0.4981, 0.5571]], "relaxed_in": "r²SCAN+rVV10", "starting_structure": "a measured one from the Crystallography Open Database"}, "ground_state": {"method": "r²SCAN+rVV10", "program": "our DFT code", "energy_above_hull_meV_per_atom": 235, "magnetic_order": "none"}, "notes_on_the_results": {"notes": ["The basins leave out 2% of the cell, where the density is under 0.001 electrons per bohr³."]}, "run_times": {"this_property": ["Our DFT code, r²SCAN+rVV10 single point with Bader charges (78 atoms, 48 k-points): 62 s on 16 vCPUs (Intel Xeon)."]}}